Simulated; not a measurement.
{"reaction": "Ag(hfac)(SMe2) → Ag(hfac) + Me2S", "what": "Loss of SMe2 from (dimethyl sulfide)(hexafluoroacetylacetonato)silver as a neutral molecule, in the gas", "ligands": {"hfac": "hexafluoroacetylacetonato", "SMe2": "dimethyl sulfide"}, "about": "Each species is calculated as one uncharged molecule in vacuum, in its lowest form found, whatever its form in a real solid, liquid or vapour. Molecules are chosen to fill series, and some have never been made.", "series": ["Loss of L from Ag(hfac)L as a neutral molecule, in the gas"], "method": {"program": "The DFT code, in Gaussian basis sets, with all electrons and scalar relativity (X2C).", "structures": "Shapes, conformers and spins were searched with the learned potential OrbMol-v2. The lowest few of each spin were then relaxed in PBE0-D3(BJ), which also gave the harmonic vibrations. That used x2c-TZVPPall on C and H, and the energies' basis on other atoms.", "energies": "Single points on those structures, each with a search for lower electronic states, in x2c-TZVPPall (quadruple zeta from K on) with added diffuse functions, and with no counterpoise correction. Open shells are unrestricted, and so is a singlet where that lowers it. Each species has the spin that is lowest in ωB97M-V, which is the main method. ωB97M(2) is a double hybrid. Its second-order term can fail badly for a partly filled d shell, above all in the first row.", "CCSD(T)": "On restricted Hartree–Fock orbitals, in x2c-TZVPPall, plus MP2's change on going to x2c-QZVPPall with added diffuse functions. Hf to Hg instead have cc-pwCVTZ-PP and cc-pwCVQZ-PP, with core potentials. The valence is correlated, with any shells just under it, and the rest is frozen. It isn't extrapolated to a complete basis.", "thermal_terms": "An ideal gas at 1 bar, of rigid rotors with PBE0-D3(BJ)'s unscaled harmonic vibrations. The entropy of modes under about 100 cm⁻¹ is damped by Grimme's formula. Only one conformer counts, so entropies and free energies of floppy molecules are rough. All the methods share these terms, and the spin–orbit shift.", "charges_and_bond_orders": "Intrinsic charges and spin populations come from the DFT code's own form of intrinsic atomic orbitals, and bond orders are Wiberg–Mayer indices in similar orbitals.", "spin_orbit_coupling": "Its shift is that of self-consistent two-component PBE0, in a triple-zeta basis with spin–orbit core potentials on heavy atoms. A light degenerate radical has its first-order lowering instead, and a free F, Cl or Br atom has its hydride's shift plus that lowering (an atom's from the DFT code's built-in PBE atom)."}, "check_against_measurements": "This reaction counts as unchecked, as the check had too few cases like it. On 25 measured binding enthalpies of neutral ligands (mostly CO on transition metals, and amines and ethers on group 13), ωB97M-V is off by a mean of 13 kJ/mol (12%), and misses the marks that were set beforehand.", "check_of_the_search": "Of 139 random reactions that were searched again, with 2.5 times the effort and other random starts, 0 of 263 species and 2 of 32 saddles came out over 4 kJ/mol lower. The largest fall in a barrier was 41 kJ/mol (13%). The reaction enthalpies moved by a mean of 0.1 kJ/mol (0.04%). That leaves out 1 whose repeat hadn't ended.", "products_less_reactants": {"enthalpy_at_298_K_kJ_per_mol": {"ωB97M-V": 110.6, "PBE0-D3(BJ)": 121.8, "r²SCAN-D4": 133.8, "ωB97M(2)": 120.3, "CCSD(T)": 120.0}, "agreement": "The 5 values agree on its sign. They span 23 kJ/mol, or 21% of ωB97M-V's.", "its_parts_kJ_per_mol": {"ωB97M-V electronic energy": 116.8, "spin–orbit shift": 0.4, "PBE0-D3(BJ) zero-point energy": -4.9, "heating to 298 K": -1.7}, "PBE0-D3(BJ)_entropy_at_298_K_J_per_mol_K": 158, "ωB97M-V_Gibbs_energy_at_1_bar_kJ_per_mol": {"298 K": 64, "500 K": 29, "700 K": -6}, "D3(BJ)_dispersion's_part_of_PBE0's_value_kJ_per_mol": 14.3}, "the_broken_bond_in_PBE0-D3(BJ)": {"ligand": "SMe2", "distances_Å": {"Ag–S": 2.383}, "bond_order": 0.4, "relaxed_force_constant_N_per_m": 95, "ligand's_intrinsic_charge_e": 0.21, "ligand's_Bader_charge_e": 0.23, "electronic_energy_to_part_the_unrelaxed_fragments_kJ_per_mol": 138, "their_relaxation_afterwards_kJ_per_mol": {"the rest": -9, "the ligand": -1}}, "ceilings_on_the_rate": {"method": "A rough ceiling, as no path was searched: the equilibrium constant, times the rate at which the two products would rejoin if every collision of hard spheres 5 Å across did so, and at most kT/h. A barrier to rejoining, a change of spin or the need to line up makes the real rate lower, perhaps by powers of ten. It's the forward rate alone, in the high-pressure limit, so a small molecule at a reactor's pressure can be far slower, and a surface far faster. The rates aren't checked against measurements, and an error of 10 kJ/mol changes one 8-fold at 300 °C. The methods share their entropies, whose error can be tenfold too, and isn't in the spread.", "200 °C": {"log10_of_the_rate_per_s": {"ωB97M-V": 6.0, "PBE0-D3(BJ)": 4.8, "r²SCAN-D4": 3.5, "ωB97M(2)": 5.0, "CCSD(T)": 5.0}, "spread_across_methods_in_powers_of_ten": 2.6, "in_ωB97M-V": {"set_by": "the products' parting", "ΔH_kJ_per_mol": 108, "log10_of_the_prefactor_of_exp(−ΔH/RT)_per_s": 18.0}}, "300 °C": {"log10_of_the_rate_per_s": {"ωB97M-V": 8.2, "PBE0-D3(BJ)": 7.2, "r²SCAN-D4": 6.1, "ωB97M(2)": 7.3, "CCSD(T)": 7.4}, "spread_across_methods_in_powers_of_ten": 2.1, "in_ωB97M-V": {"set_by": "the products' parting", "ΔH_kJ_per_mol": 106, "log10_of_the_prefactor_of_exp(−ΔH/RT)_per_s": 17.9}}, "400 °C": {"log10_of_the_rate_per_s": {"ωB97M-V": 9.7, "PBE0-D3(BJ)": 8.9, "r²SCAN-D4": 7.9, "ωB97M(2)": 9.0, "CCSD(T)": 9.0}, "spread_across_methods_in_powers_of_ten": 1.8, "in_ωB97M-V": {"set_by": "the products' parting", "ΔH_kJ_per_mol": 105, "log10_of_the_prefactor_of_exp(−ΔH/RT)_per_s": 17.9}}}, "species": [{"species": "Ag(hfac)(SMe2)", "name": "(dimethyl sulfide)(hexafluoroacetylacetonato)silver", "formula": "C7H7AgF6O2S", "spin": "singlet", "starts_relaxed": {"by the learned potential": 48, "by DFT, until clearly higher": 4}, "in_PBE0-D3(BJ)": {"bonds_to_the_centre": [{"ligand": "hfac", "count": 1, "binds": "by 2 of its 2 possible donor atoms", "distances_Å": {"Ag–O": [2.131, 2.408]}, "sum_of_those_bonds'_orders": 0.33, "ligand's_intrinsic_charge_e": -0.82}, {"ligand": "SMe2", "count": 1, "distances_Å": {"Ag–S": 2.383}, "bond_order": 0.4, "relaxed_force_constant_N_per_m": 95, "ligand's_intrinsic_charge_e": 0.21}], "angles_degrees": {"O–Ag–O": [84], "O–Ag–S": [98, 178]}, "centre's_charge_e": {"intrinsic": 0.6, "Bader": 0.57}, "dipole_moment_D": 6.98, "highest_filled_level_eV": -6.89, "orbital_gap_eV": 4.99, "zero_point_energy_kJ_per_mol": 378.1, "entropy_at_298_K_J_per_mol_K": 615, "strongest_harmonic_infrared_bands_[cm⁻¹,km/mol]": [[1183, 484], [1230, 455], [1283, 345], [1589, 436], [1723, 509]], "atoms_Å": "Ag 0.000 0.000 0.000; F -2.231 4.374 -2.800; C -2.520 3.432 -1.900; F -3.549 2.723 -2.375; F -2.934 4.050 -0.789; C -1.339 2.490 -1.570; O -1.620 1.623 -0.733; C -0.129 2.728 -2.241; C 1.041 1.993 -2.081; C 2.263 2.425 -2.919; F 3.279 2.746 -2.115; F 2.662 1.418 -3.700; F 2.027 3.476 -3.709; O 1.300 1.008 -1.355; H -0.103 3.548 -2.939; C -2.030 0.194 2.501; S -1.385 -1.185 1.535; C -2.818 -1.495 0.486; H -1.233 0.529 3.162; H -2.332 1.006 1.842; H -2.872 -0.155 3.099; H -2.550 -2.293 -0.205; H -3.079 -0.596 -0.070; H -3.650 -1.822 1.109"}}, {"species": "Ag(hfac)", "name": "(hexafluoroacetylacetonato)silver", "formula": "C5HAgF6O2", "spin": "singlet", "spins_tried": ["singlet", "triplet"], "starts_relaxed": {"by the learned potential": 30, "by DFT, until clearly higher": 5}, "in_PBE0-D3(BJ)": {"bonds_to_the_centre": [{"ligand": "hfac", "count": 1, "binds": "by 2 of its 2 possible donor atoms", "distances_Å": {"Ag–O": [2.201, 2.201]}, "sum_of_those_bonds'_orders": 0.43, "ligand's_intrinsic_charge_e": -0.78}], "angles_degrees": {"O–Ag–O": [90]}, "centre's_charge_e": {"intrinsic": 0.79, "Bader": 0.75}, "dipole_moment_D": 4.75, "highest_filled_level_eV": -7.44, "orbital_gap_eV": 4.45, "zero_point_energy_kJ_per_mol": 174.4, "entropy_at_298_K_J_per_mol_K": 490, "strongest_harmonic_infrared_bands_[cm⁻¹,km/mol]": [[1191, 674], [1233, 418], [1286, 344], [1548, 425], [1709, 413]], "atoms_Å": "Ag 0.000 0.000 0.000; F 0.811 1.097 5.278; C 1.409 0.657 4.170; F 1.887 -0.562 4.426; F 2.444 1.461 3.922; C 0.475 0.608 2.939; O 1.060 0.189 1.920; C -0.845 1.024 3.128; C -1.854 1.063 2.161; C -3.243 1.563 2.616; F -4.158 0.613 2.410; F -3.295 1.901 3.906; F -3.596 2.635 1.904; O -1.836 0.755 0.952; H -1.114 1.347 4.119"}}, {"species": "Me2S", "name": "dimethyl sulfide", "formula": "C2H6S", "smiles": "CSC", "spin": "singlet"}], "run_times": ["search over shapes, conformers and spins, with the learned potential OrbMol-v2, 3 runs (9 to 24 atoms): 14 to 230 s each on 4 vCPUs (AMD EPYC).", "PBE0-D3(BJ) relaxations and vibrations, in the DFT code (24 atoms): 878 s on 16 vCPUs (AMD EPYC).", "single points in four functionals, with PBE0's charges and bond orders, in the DFT code (24 atoms): 204 s on 16 vCPUs (AMD EPYC).", "PBE0-D3(BJ) relaxations and vibrations, in the DFT code (15 atoms): 1,056 s on 8 vCPUs (AMD EPYC).", "single points in four functionals, with PBE0's charges and bond orders, in the DFT code (15 atoms): 303 s on 8 vCPUs (AMD EPYC).", "PBE0-D3(BJ) relaxations and vibrations, in the DFT code (9 atoms): 12 s on 4 vCPUs (AMD EPYC).", "single points in four functionals, with PBE0's charges and bond orders, in the DFT code (9 atoms): 29 s on 4 vCPUs (AMD EPYC).", "PBE0 single points without and with spin–orbit coupling, in the DFT code, 2 runs (15 to 24 atoms): 24 to 52 s each on 8 vCPUs (AMD EPYC).", "CCSD(T) in a triple-zeta basis, and MP2 in a quadruple-zeta one, in the DFT code, 2 runs (15 to 24 atoms): 37 to 61 s each on one H200.", "PBE0 single points without and with spin–orbit coupling, in the DFT code (9 atoms): 4 s on 4 vCPUs (AMD EPYC).", "CCSD(T) in a triple-zeta basis, and MP2 in a quadruple-zeta one, in the DFT code (9 atoms): 10 s on 8 vCPUs (AMD EPYC).", "PBE0-D3(BJ) single points of the two unrelaxed fragments, in the DFT code (15 atoms): 37 s on 8 vCPUs (AMD EPYC)."]}